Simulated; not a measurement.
{"formula": "Sr3Zn2In2", "space_group": "C2/m", "property": "Bader charges", "method": {"name": "r²SCAN, with Bader's analysis of the density", "program": "our DFT code", "known_error": "In our tests on over 100 crystals, our DFT code's and VASP's mean charges of an element differed by 0.01 e in the median, and by about 0.3 e at most, in perchlorates, where our DFT code's match a calculation with all the electrons."}, "notes": ["Sites are numbered by element in the order of the structure's list, and are given only where an element's atoms differ by 0.05 e or more.", "A Bader charge is not an oxidation state: in a salt it's usually smaller, and in an alloy it also counts how the atoms share the space.", "Our own script averages the atoms' charges, and gives any maximum of the density on a bond between two like atoms of a non-metal or metalloid to those atoms.", "Electrons between the atoms, as in an electride, count as an atom's unless the density has a maximum there."], "values": {"mean_charges_e": {"Sr": 1.32, "Zn": -0.72, "In": -1.25}, "charges_of_unlike_sites_e": {"Sr1": 1.36, "Sr2": 1.3}, "mean_basin_volumes_Å3": {"Sr": 22.7, "Zn": 28.6, "In": 46.1}}, "structure": {"cell": {"a": 12.457, "b": 4.344, "c": 8.683, "beta": 112.27}, "sites": [["Sr", "2a", 0, 0, 0], ["Sr", "4i", 0.1883, 0, 0.6519], ["Zn", "4i", 0.3039, 0, 0.0624], ["In", "4i", 0.4753, 0, 0.6664]], "relaxed_in": "r²SCAN", "starting_structure": "a calculated one from the Alexandria database"}, "ground_state": {"method": "r²SCAN", "program": "our DFT code", "energy_above_hull_meV_per_atom": 31, "magnetic_order": "none"}, "run_times": {"this_property": ["Our DFT code, r²SCAN single point with Bader charges (7 atoms, 480 k-points): 8 s on 16 vCPUs (AMD EPYC)."]}}